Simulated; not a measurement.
{"material": "amorphous Si₇₈B₂₂ oxynitride with 16% N", "nominal_atomic_percent": {"B": 8.0, "N": 10.18, "O": 53.45, "Si": 28.36}, "how_its_cells_were_made": "The learned potential PET-MAD-S 1.6 cooled 6 melts of about 99 atoms (starting temperature 4000 to 4500 K) at 110 to 120 K/ps, with its pressure corrected to DFT's, to 45% of their starting temperature, and then to 300 K in a few ps. VASP, in r²SCAN+rVV10 without spin, then relaxed each glass's atoms and volume at 0 K. Springs kept the hot anions from pairing. So fast a quench leaves more disorder than a real glass has, and the composition may really crystallise or unmix.", "cell": "Number 4 of 6. One cell's values scatter about the glass's.", "atoms_in_the_cell": {"B": 8, "N": 10, "O": 53, "Si": 28}, "structure": {"method": "A learned potential's quench, last relaxed in r²SCAN+rVV10 by our DFT code.", "cubic_cell_side_angstrom": 10.914, "positions_angstrom": {"B": [[6.7, 4.96, 3.47], [5.29, 2.7, 7.82], [7.88, 2.72, 10.4], [6.02, 1.08, 3.46], [1.36, 0.67, 10.81], [1.85, 2.54, 2.97], [4.29, 0.93, 9.43], [10.91, 9.95, 1.14]], "N": [[2.06, 3.63, 1.98], [1.31, 6.32, 5.36], [6.03, 4.34, 2.45], [6.11, 3.92, 7.96], [8.03, 4.43, 4.11], [1.41, 6.56, 2.56], [9.89, 6.92, 3.68], [10.58, 8.49, 6.07], [6.18, 0.3, 2.2], [9.89, 9.95, 0.09]], "O": [[7.43, 9.77, 4.14], [2.75, 4.08, 5.89], [9.72, 6.04, 6.33], [6.39, 4.62, 10.62], [1.61, 10.09, 6.85], [9.16, 7.55, 8.34], [2.42, 4.16, 10.11], [3.34, 0.15, 8.82], [7.39, 10.86, 10.71], [5.27, 2.08, 6.6], [6.78, 6.41, 8.71], [7.85, 2.34, 9.09], [4.36, 3.12, 0.65], [9.3, 1.86, 4.21], [8.76, 5.94, 10.32], [0.76, 0.42, 9.59], [4.7, 2.15, 8.92], [1.11, 10.73, 0.96], [6.57, 10.76, 6.33], [0.2, 10.85, 4.74], [6.32, 6.18, 4.03], [4.43, 5.7, 9.48], [6.78, 2.32, 0.4], [0.64, 8.63, 9.4], [8.74, 5.47, 1.85], [2.13, 6.73, 10.31], [10.7, 7.31, 0.61], [8.01, 2.72, 6.32], [10.71, 4.43, 3.27], [9.74, 10.07, 8.17], [3.76, 6.96, 4.09], [5.66, 8.31, 5.39], [7.99, 8.71, 6.53], [8.88, 3.4, 0.07], [1.74, 8.69, 4.4], [5.56, 8.47, 2.81], [10.86, 9.16, 2.27], [4.85, 0.5, 10.61], [0.53, 4.41, 7.18], [0.05, 4.81, 0.72], [2.57, 5.82, 7.84], [6.83, 2.04, 3.93], [7.66, 8.38, 10.21], [8.92, 4.45, 8.13], [2.72, 2.34, 4.02], [2.22, 1.71, 0.06], [7.89, 9.13, 1.72], [0.58, 2.45, 5.43], [5.04, 0.64, 4.31], [0.04, 6.04, 9.0], [0.7, 1.8, 2.91], [2.58, 1.66, 6.77], [4.06, 10.54, 6.4]], "Si": [[8.06, 7.06, 9.41], [2.75, 3.19, 0.46], [7.77, 3.37, 7.77], [5.31, 7.43, 4.06], [5.8, 3.79, 0.99], [6.21, 0.73, 0.55], [1.81, 5.21, 6.56], [5.89, 5.14, 9.16], [2.16, 7.11, 4.08], [6.71, 9.61, 2.7], [0.91, 4.89, 2.14], [9.34, 4.91, 0.47], [9.3, 5.28, 3.36], [10.84, 1.47, 4.32], [2.82, 0.14, 7.27], [8.25, 9.55, 0.21], [6.89, 9.35, 5.6], [0.85, 9.57, 5.49], [0.59, 7.16, 10.08], [10.21, 5.31, 7.72], [8.06, 2.8, 4.66], [2.19, 2.61, 5.54], [10.58, 6.95, 5.3], [9.4, 8.75, 7.27], [10.88, 7.53, 2.26], [5.23, 0.62, 5.92], [10.71, 10.02, 9.48], [2.84, 5.57, 9.42]]}}, "density": {"method": "The volume that VASP's r²SCAN+rVV10 gave after the learned potential's quench.", "known_error": "It was 4% from the measured density (root mean square) in 45 oxide glasses and dense films.", "g_per_cm3": 2.38}, "thermal_conductivity": {"method": "Calculated by the harmonic theory of Allen and Feldman, in r²SCAN+rVV10 without spin, by our plane-wave PAW DFT code. That relaxed the cell's atoms again at its volume, to 0.003 eV/Å, and found its force constants by perturbation theory, at 500 eV and Γ. They were interpolated to 4×4×4 wavevectors, with the long-ranged forces of the Born charges. A mode's diffusivity sums its couplings to the others by the heat flux, and we gave that sum's delta function a Gaussian's standard deviation of 1.7 meV, which is four spacings of the lower half of the modes. The modes have Bose–Einstein statistics, and the structure is frozen at every temperature. Anharmonicity, the long free paths of sound waves, any electrons' heat and a film's interfaces are left out.", "known_error": "It usually reads low, and it failed its check on films. For about 55 bulk oxide glasses at room temperature, it gave a median 0.8 of the measured value, and 0.65 to 1.1 for eight in ten. About a quarter of those were measured as diffusivities, which we multiplied by our own heat capacities. For 19 oxide and nitride films the median was 0.8 too, but that range was 0.5 to 1.6, and it predicted the changes between one laboratory's films no better than assuming none. In–Zn and In–Ga–Zn oxides read 0.45 to 0.75, and no oxide of Hf or Zr could be checked. Other temperatures are nearly unchecked, and the cold values can be much lower still, as Si₃N₄'s was at 100 K.", "at_300_k_w_per_m_k": 0.948, "along_x_y_and_z_at_300_k_w_per_m_k": [0.943, 0.882, 1.02], "by_temperature_w_per_m_k": {"100 K": 0.426, "150 K": 0.62, "200 K": 0.761, "250 K": 0.867, "300 K": 0.948, "400 K": 1.06, "500 K": 1.13, "600 K": 1.18}}, "dielectric_response": {"method": "Perturbation theory in r²SCAN+rVV10 by our DFT code, on a shifted 2×2×2 mesh, with the ions' part from the harmonic modes at Γ. One soft mode can dominate that part in a cell.", "known_error": "These weren't themselves checked against measurements. In 356 oxide cells both constants were a median 2% above those of a method in VASP, whose static constant erred by about 25% against measured oxides. That one was 1.6 to 1.8 times too high for five of nine films with much La or Zr, and only 0.4 to 0.6 of the four highest measured constants, those of Nb₂O₅, SrTa₂O₆, LaLuO₃ and a bismuth borate.", "electronic_dielectric_constant": 2.45, "static_dielectric_constant": 4.49, "mean_born_charges_e": {"B": 2.26, "N": -1.97, "O": -1.68, "Si": 3.24}}, "run_times": ["r²SCAN+rVV10 relaxation, perturbation theory with a field and Allen–Feldman sums in our DFT code (99 atoms): 391 s on 16 vCPUs (AMD EPYC)."]}